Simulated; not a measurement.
{"formula": "NpCl4F", "space_group": "I4/m", "property": "Mössbauer parameters", "of": {"nucleus": "237Np"}, "method": {"name": "r²SCAN+rVV10", "program": "dft", "known_error": "In our tests its isomer shifts missed 6 measured ones by 6 mm/s on average, of a range of 92."}, "notes": ["The parameters are for atoms at rest. They are calculated with harder PAW data than usual. Velocities are for the γ ray of 59.54 keV. The coupling is eQVzz, for the ground level's tabulated quadrupole moment Q of +3886 mb (Stone, IAEA, INDC(NDS)-0833, 2021).", "The isomer shift is against NpAl₂, from the density at the nucleus by a straight line that is fitted to the measured shifts of 6 sites. So few sites, of which only one is in a metal, make the known error itself unsure. The one of Np(VI) was missed by 16 mm/s when it was left out of the fit. We haven't compared this nucleus's calculated couplings with measured ones.", "Spin–orbit coupling is left out, which can move the gradients at and beside Np. In our tests it moved some heavy elements' by next to nothing, and Bi's in Bi₂Se₃ by over half.", "The gradients are those of the magnetic state, whose order, uneven filling of the orbitals or slight distortion can give a site a gradient or an asymmetry that the structure's symmetry forbids.", "The remaining notes are on the crystal's structure and ground state.", "A partly filled 5f shell has several states in r²SCAN, and a calculation can end in one that is up to 0.1 eV per atom above the lowest, with another gap and another ranking of the magnetic orders.", "The ground state's moments on neptunium are the spins alone, without the orbital moments that spin–orbit coupling brings. The real moments on neptunium, and their order, may be quite different, or they may vanish.", "r²SCAN puts the filled 5f levels of neptunium too high and the empty ones too low, so the real gap may be much wider than r²SCAN's, as it was by 1.5 to 2 eV in our tests of three dioxides.", "r²SCAN+rVV10 can choose the wrong magnetic order, or give one to a crystal that really has none."], "caution": "The crystal's structure or ground state is in some doubt; see the notes after the results.", "values": {"sites": {"Np": {"isomer_shift_mm_per_s": -25, "quadrupole_coupling_mm_per_s": null}}}, "structure": {"cell": {"a": 8.526, "c": 4.471}, "sites": [["Np", "2a", 0, 0, 0], ["Cl", "8h", 0.077, 0.2784, 0], ["F", "2b", 0, 0, 0.5]], "relaxed_in": "r²SCAN+rVV10", "starting_structure": "a calculated one from the Alexandria database"}, "ground_state": {"method": "r²SCAN+rVV10", "program": "dft", "energy_above_hull_meV_per_atom": 45, "magnetic_order": "antiferromagnetic", "kind_of_order_is_decided_in_this_method": false}, "notes_on_the_results": {"notes": ["At Np the calculation gives a quadrupole coupling eQVzz of +22.53 mm/s, from Vzz = +11.5 at right angles to c and η = 0.06, with Vzz in 10²¹ V/m².", "No quadrupole coupling is given as a value, since the f shell may be partly filled, and this calculation can't be relied on for which of its orbitals are filled.", "No hyperfine field is given, since at Np it usually comes mostly from the 5f electrons' orbital moment, which needs spin–orbit coupling.", "The remaining notes are on the crystal's structure and ground state.", "The magnetic order is undecided, since the lowest states are too close to rank with confidence.", "The gap depends on the order: in r²SCAN+rVV10 and on the same k-points, another state, with a net moment of 2.0 μB per formula unit, has a gap that is 0.17 eV narrower.", "In its magnetic order, a distortion shifts atoms by up to 0.01 Å, which is averaged out in the structure that is given."]}, "run_times": {"this_property": ["r²SCAN+rVV10 single point with electric field gradients (12 atoms, 140 k-points, spin-polarised, 800 eV cutoff): 3.5 min on 16 vCPUs (Intel Xeon)."]}}